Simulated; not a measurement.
{"fragment": "CCHCHCC", "formula": "C5H2", "face": "η₂-CuAl(001)", "about": "Part of a network of reactions for the thermal atomic layer deposition of CuAl on itself. The slab was cut from the crystal at rev-vdW-DF2's lattice (a = 12.064, b = 4.085, c = 6.914 Å), and is 11.3 Å thick, with its lowest 70% of atoms held and Al and Cu outermost. That cell is monoclinic, with β = 124.9°. In rev-vdW-DF2 it had the lowest surface energy of 43 endings of 6 low-index faces that aren't polar, each in its smallest cell, at chemical potentials midway between those of the film's equilibria with its two neighbouring solids. In rev-vdW-DF2's tests of this slab with Cl, CO and an adatom, a finer k-mesh than the energies' moved an energy of adsorption by up to 0.02 eV (1.6%), a wider cell (where the site was the same) by 0.01 eV (1.1%), and more held layers by 0.05 eV (3.6%), where the percentages are of those energies' mean size. The film is taken to be this form of the crystal, though it may grow in another, or be amorphous.", "method": "Plane-wave PAW DFT. rev-vdW-DF2 made the structures and vibrations, from starts that learned potentials proposed, and r²SCAN+rVV10, optB88-vdW and RPBE are single points on those structures. optB88-vdW is close kin to rev-vdW-DF2, so their agreement shows little, and RPBE has no dispersion, so it binds large fragments too weakly. A star marks what is adsorbed. Each fragment is alone in its cell on a clean face, where a film that grows is crowded and rough. Energies are electronic, with no zero-point energy unless they say so. The slab is Al60Cu55, with its lowest 80 atoms held, in a cell of 1.23 nm² by 30 Å, with a dipole correction. Its k-mesh is 2×2 shifted for structures and 3×3 shifted for energies, which are extrapolated from a Gaussian smearing of 0.2 eV. Each energy had a search for lower electronic states. rev-vdW-DF2's also tested for a magnet, and the other methods have spin only where it found one. Free molecules and solids were relaxed in rev-vdW-DF2 too, in cells and meshes of their own, and each method has one cutoff for them and the slab. Atoms count as bonded within 1.22 times the sum of their covalent radii plus 0.1 Å, and hollows of different stacking aren't told apart. Wavenumbers are with the slab held still, so by the reduced mass the stretch of a bond to one of its atoms is too low, by up to about half where that atom is much the lighter.", "search": "The learned potential PET-MAD relaxed 112 starts, which were made by docking it at random sites. It then tried 96 changes to the lowest. Another learned potential relaxed 144 more starts. DFT relaxed 3 of the proposed structures.", "known_errors": ["Against 9 binding energies of H, O and small molecules on Ru, Rh and Ir, derived from measurements, the mean absolute error was 0.33 eV (29% of the mean size) in rev-vdW-DF2, 0.49 (43%) in r²SCAN+rVV10, 0.33 (29%) in optB88-vdW and 0.29 (25%) in RPBE. In rev-vdW-DF2, all of them were too strong. RPBE's error is mostly that of NH₃ and two alkanes, which it binds too weakly or not at all. In rev-vdW-DF2, 7 differences between them of over 0.2 eV (0.61 on average) were 25% off, and 100% had the right sign. So rev-vdW-DF2 missed our pass mark (0.2 eV and 25%, with differences under 50% off and 85% right in sign). Trends between faces are barely tested. No measured case had a halogen, a precursor or a large ligand, or was on Mo or a compound.", "A random 75 early fragments were searched again, about three times as hard and from another seed. In rev-vdW-DF2 that found a state over 0.1 eV lower (3% of a mean formation energy) in 6 of them, by at most 0.8 eV. The larger ones among them had had about 50 to 65 starts on PET-MAD, where later ones have 112."], "first_starts_that_became_something_else_on_PET-MAD": {"CHCCHCC*": 2, "cyclo[CCCCHCH]*": 2, "cyclo[CCH(CC)CH]*": 1}, "formation_energy_eV": {"reaction": "5 CH4(g) → CCHCHCC* + 9 H2(g)", "rev-vdW-DF2": 7.3, "r²SCAN+rVV10": 8.13, "optB88-vdW": 7.04, "RPBE": 8.48, "range": "1.44 eV, 19% of their mean size (1.09 eV without RPBE)", "signs": "agree"}, "in_rev-vdW-DF2": {"bonded": "C to 2 Al; C to 1 Al; C to 2 Al and 2 Cu", "bonds_to_the_slab_Å": {"C1–Al(s)": [1.99, 2.29], "C2–Al(s)": [2.37], "C7–Al(s)": [1.97, 2.0], "C7–Cu(s)": [2.18, 2.2]}, "own_bonds_Å": {"C1–C2": 1.25, "C2–C3": 1.4, "C3–H4": 1.09, "C3–C5": 1.38, "C5–H6": 1.1, "C5–C7": 1.45}, "bader_charge_e": -2.64, "bader_charges_e": {"C1": -0.73, "C2": -0.47, "C3": 0.02, "H4": 0.05, "C5": 0.01, "H6": 0.02, "C7": -1.52}, "work_function_eV": {"clean": 4.09, "with_it": 4.05}, "d_band_centre_of_the_bonded_atoms_when_clean_eV": -3.45, "largest_move_of_a_slab_atom_Å": 0.55, "wavenumbers_cm-1": "80 164 211 271 281 314 347 377 535 583 682 774 894 986 1076 1168 1355 1425 1953 3002 3084", "poses_and_their_eV_above_it_on_the_structures_mesh": [["C to 2 Al; C to 1 Al; C to 2 Al and 2 Cu", 0.0], ["C to 2 Al; C to 1 Al; C to 2 Al and 2 Cu", 0.03], ["C to 2 Al; C to 2 Al and 2 Cu", 0.26]], "structure_Å": "C1 0.00 0.00 1.67; C2 -0.06 -0.98 2.44; C3 -0.24 -2.17 3.16; H4 -0.23 -2.15 4.25; C5 -0.46 -3.35 2.46; H6 -0.62 -4.25 3.06; C7 -0.45 -3.42 1.01; Al(s) 0.07 1.35 0.21; Al(s) 0.36 -1.76 0.24; Al(s) -1.26 -4.86 -0.06; Cu(s) -2.13 -2.48 -0.05; Cu(s) 1.22 -4.41 0.04"}, "run_times": ["a search for a fragment's poses with the learned potential PET-MAD (122 atoms): 786 s on 16 vCPUs (Intel Xeon).", "relaxations with a learned potential, and not DFT (122 atoms): 22 s on one shared H100.", "rev-vdW-DF2 relaxation of a slab, 4 runs (115 to 122 atoms): 93 to 267 s each on 16 vCPUs (AMD EPYC, Intel Xeon).", "rev-vdW-DF2 single point on a slab, with a search for lower electronic states, 3 runs (115 to 122 atoms): 36 to 521 s each on 16 vCPUs (AMD EPYC).", "r²SCAN+rVV10 single point on a slab, with a search for lower electronic states, 2 runs (115 to 122 atoms): 228 to 264 s each on 16 vCPUs (AMD EPYC).", "optB88-vdW single point on a slab, with a search for lower electronic states, 2 runs (115 to 122 atoms): 83 to 135 s each on 16 vCPUs (AMD EPYC, Intel Xeon).", "RPBE single point on a slab, with a search for lower electronic states, 2 runs (115 to 122 atoms): 85 to 117 s each on 16 vCPUs (AMD EPYC, Intel Xeon).", "rev-vdW-DF2 force constants of an adsorbate by finite differences in the DFT code, 2 runs (122 atoms): 574 to 961 s each on 16 vCPUs (AMD EPYC, Intel Xeon)."]}